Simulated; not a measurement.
{"formula": "ScPO4", "space_group": "I4_1/amd", "property": "the electronic and static permittivities, Born charges and optical vibrations at Γ", "method": {"name": "the dielectric response, starting from the crystal as relaxed in r²SCAN+D3", "program": "our DFT code", "run_in": "r²SCAN+D3", "as_run": ["Our DFT code calculated the response to a field and the vibrations at Γ by perturbation theory in r²SCAN+D3, for the relaxed crystal."], "by_quantity": ["birefringence: r²SCAN+D3, of the electrons alone, at long wavelengths; in size", "refractive index: r²SCAN+D3, of the electrons alone, at long wavelengths"], "in_general": "Perturbation theory gives the electronic permittivity and, except in most magnets, the Born charges. Where it can't take the ground state's functional, another stands in. Harmonic vibrations give the ions' part. Against measurements, r²SCAN's electronic permittivity was typically 5% off (HSE06's 2%), at worst 31% high or 66% low, and the top frequency 3%. Across 120 crystals, r²SCAN's static permittivity was typically 4% off below 20, and 21% above. Our DFT code gives the electrons' response and force constants. A repeat uses VASP. Our own scripts take slopes where runs give only forces or Berry phases, impose symmetry and sum rules, find the modes, and apply Gonze and Lee's formulas."}, "notes": ["Our DFT code calculated the response to a field and the vibrations at Γ by perturbation theory in r²SCAN+D3, for the relaxed crystal."], "structure": {"origin_choice": 2, "cell": {"a": 6.566, "c": 5.785}, "sites": [["Sc", "4a", 0, 0.75, 0.125], ["P", "4b", 0, 0.25, 0.375], ["O", "16h", 0, 0.0693, 0.2065]], "relaxed_in": "r²SCAN+D3", "starting_structure": "a measured one from the Crystallography Open Database"}, "values": {"electronic_permittivity": 3.55, "static_permittivity": 10.8, "refractive_index": 1.884, "birefringence": 0.124, "lowest_optical_vibration_at_Γ_in_cm⁻¹": 119, "highest_vibration_at_Γ_without_the_longitudinal_shift_in_cm⁻¹": 1089, "highest_vibration_at_Γ_with_the_longitudinal_shift_in_cm⁻¹": 1210}, "notes_on_the_results": {"notes": ["Electronic permittivity ε∞, with the ions held: 3.39 in the plane of a and b and 3.87 along c, with a mean of 3.55. Well below the gap and above the vibrations, the mean gives a refractive index of 1.884, and the birefringence is 0.124, with the higher index for a field along c.", "Born charges in e, as means over directions: Sc +4.00, P +3.91 (principal values +3.50, +3.50 and +4.72), O −1.98 (principal values −2.99, −1.87 and −1.06).", "Static permittivity, with the ions free and the cell held: 9.92 in the plane of a and b and 12.5 along c, with a mean of 10.8. Of the 7.22 that the ions add to the mean, 3.31 comes from the vibration at 280 cm⁻¹ (kinetic energy 64% Sc and 30% O), 2.52 from that at 330 cm⁻¹ (60% Sc and 40% O) and 0.63 from that at 995 cm⁻¹ (60% O and 40% P). The polar vibrations' mean frequency, weighted by what each adds and taken over inverse squares, is 323 cm⁻¹.", "Optical vibrations at Γ, without the longitudinal shift, run from 119 to 1089 cm⁻¹, and number 33. The lowest one's kinetic energy is 100% O, and the highest one's 63% O and 37% P. With the field that a long polar wave brings, the highest frequency in any direction is 1210 cm⁻¹, and that vibration's kinetic energy is 54% O and 46% P."]}, "run_times": {"this_calculation": ["Our DFT code, r²SCAN+D3 DFPT Γ-point phonons, permittivity and Born charges with their ground state (12 atoms, 72 k-points, further k-points of its own for the field's response): 52 s on 16 vCPUs (Intel Xeon)."]}}